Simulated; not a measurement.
{"series": "A free film of ZrO2, 6 layers of cations thick, with 4 in each, at its crystal's own lattice, doped with 1 × (1 La for Zr and 1 F for O) in the cell", "what_changes": "the phase and its face", "about": "These values are gathered from the members' own records, and the series may have further members that aren't given here. A pair of members is compared in the methods that have both. The methods disagree on it if two put it in opposite orders, each by more than any stated margin, and it's otherwise too close to tell if one is within that margin. Signs are counted likewise. A percentage is null where the mean size is within the margin. Agreement between methods doesn't show that they're right.", "quantities": [{"quantity": "the segregation energy from the middle to the top layer, in eV for each atom of the first-named dopant", "methods_and_checks": ["Single points, in VASP unless another code is named, on r²SCAN+rVV10 structures that the learned potential PET-MAD searched, at 0 K with static nuclei. One-shot HSE06 is HSE06's energy and levels on r²SCAN+rVV10's orbitals, without self-consistency. Each member is in the lowest form that was found to keep its phase and its dopants' depth, and their sites in those needn't be alike. r²SCAN+rVV10's segregation energies, against 4 estimated from annealed surfaces (Y in ZrO2 and Al2O3, Ca in MgO and Mg in Al2O3): 143% off on average (our mark is 50%), and 3 are too large in size; 4 of 4 have the right sign. This missed our marks. Their trends across dopants, and the solution energies, are unchecked. A search with twice the effort, from another seed, found a lower form, by over 0.05 eV a cell, in 3 of 35 of the dopants' depths that keep their phase. The largest gain was 1.05 eV a cell, or 70% of their mean solution energy."], "members": [{"member": "monoclinic (P2₁/c), (-111)", "r²SCAN+rVV10": -2.375, "r²SCAN": -2.371, "PBEsol": -2.227, "LDA": -2.266, "one-shot HSE06": -2.465}, {"member": "monoclinic (P2₁/c), (001)", "note": "Its record lists doubts.", "r²SCAN+rVV10": -1.84, "r²SCAN": -1.881, "PBEsol": -1.661, "LDA": -1.59, "one-shot HSE06": -1.905}, {"member": "polar orthorhombic (Pca2₁), (001), with 2 × (OH⁻ added on the polarisation's positive face and H⁺ added on its negative one)", "note": "Its record lists doubts. With the dopants in the middle, the bonds of a face's layer change by 0.58 Å, though the film passes our mark, so the values that count from it include that rearrangement. Its top is the polarisation's negative face.", "r²SCAN+rVV10": -1.674, "r²SCAN": -1.594, "PBEsol": -1.451, "LDA": -1.502, "one-shot HSE06": -1.648}, {"member": "polar orthorhombic (Pca2₁), (100)", "note": "Its record lists doubts.", "r²SCAN+rVV10": -2.095, "r²SCAN": -2.054, "PBEsol": -1.898, "LDA": -1.92, "one-shot HSE06": -2.067}, {"member": "tetragonal (P4₂/nmc), (101)", "r²SCAN+rVV10": -2.027, "r²SCAN": -1.944, "PBEsol": -1.945, "LDA": -2.13, "one-shot HSE06": -2.003}], "agreement": {"margin": 0.03, "all methods": {"on_each_member's_sign": {"agree": 5, "disagree": 0}, "on_each_pair's_order": {"agree": 9, "disagree": 1}}, "r²SCAN against r²SCAN+rVV10": {"on_each_member's_sign": {"agree": 5, "disagree": 0}, "on_each_pair's_order": {"agree": 10, "disagree": 0}, "mean_difference": 0.0334, "mean_absolute_difference_as_percent_of_the_mean_size": 2.5, "mean_absolute_difference_in_changes_between_members_as_percent_of_their_mean_size": 19.6}, "PBEsol against r²SCAN+rVV10": {"on_each_member's_sign": {"agree": 5, "disagree": 0}, "on_each_pair's_order": {"agree": 9, "disagree": 1}, "mean_difference": 0.166, "mean_absolute_difference_as_percent_of_the_mean_size": 8.3, "mean_absolute_difference_in_changes_between_members_as_percent_of_their_mean_size": 20.0}, "LDA against r²SCAN+rVV10": {"on_each_member's_sign": {"agree": 5, "disagree": 0}, "on_each_pair's_order": {"agree": 9, "disagree": 1}, "mean_difference": 0.121, "mean_absolute_difference_as_percent_of_the_mean_size": 8.1, "mean_absolute_difference_in_changes_between_members_as_percent_of_their_mean_size": 46.6}, "one-shot HSE06 against r²SCAN+rVV10": {"on_each_member's_sign": {"agree": 5, "disagree": 0}, "on_each_pair's_order": {"agree": 10, "disagree": 0}, "mean_difference": -0.0154, "mean_absolute_difference_as_percent_of_the_mean_size": 2.3, "mean_absolute_difference_in_changes_between_members_as_percent_of_their_mean_size": 19.7}}}, {"quantity": "the segregation energy from the middle to the second layer, in eV for each atom of the first-named dopant", "methods_and_checks": ["Single points, in VASP unless another code is named, on r²SCAN+rVV10 structures that the learned potential PET-MAD searched, at 0 K with static nuclei. One-shot HSE06 is HSE06's energy and levels on r²SCAN+rVV10's orbitals, without self-consistency. Each member is in the lowest form that was found to keep its phase and its dopants' depth, and their sites in those needn't be alike. r²SCAN+rVV10's segregation energies, against 4 estimated from annealed surfaces (Y in ZrO2 and Al2O3, Ca in MgO and Mg in Al2O3): 143% off on average (our mark is 50%), and 3 are too large in size; 4 of 4 have the right sign. This missed our marks. Their trends across dopants, and the solution energies, are unchecked. A search with twice the effort, from another seed, found a lower form, by over 0.05 eV a cell, in 3 of 35 of the dopants' depths that keep their phase. The largest gain was 1.05 eV a cell, or 70% of their mean solution energy."], "members": [{"member": "monoclinic (P2₁/c), (-111)", "r²SCAN+rVV10": -0.093, "r²SCAN": -0.133, "PBEsol": -0.108, "LDA": -0.078, "one-shot HSE06": -0.195}, {"member": "monoclinic (P2₁/c), (001)", "note": "Its record lists doubts.", "r²SCAN+rVV10": -0.37, "r²SCAN": -0.409, "PBEsol": -0.399, "LDA": -0.36, "one-shot HSE06": -0.457}, {"member": "polar orthorhombic (Pca2₁), (100)", "note": "Its record lists doubts.", "r²SCAN+rVV10": -0.43, "r²SCAN": -0.419, "PBEsol": -0.586, "LDA": -0.648, "one-shot HSE06": -0.525}, {"member": "tetragonal (P4₂/nmc), (101)", "r²SCAN+rVV10": -0.344, "r²SCAN": -0.33, "PBEsol": -0.408, "LDA": -0.509, "one-shot HSE06": -0.428}], "agreement": {"margin": 0.03, "all methods": {"on_each_member's_sign": {"agree": 4, "disagree": 0}, "on_each_pair's_order": {"agree": 4, "disagree": 1, "too_close_to_tell": 1}}, "r²SCAN against r²SCAN+rVV10": {"on_each_member's_sign": {"agree": 4, "disagree": 0}, "on_each_pair's_order": {"agree": 4, "disagree": 0, "too_close_to_tell": 2}, "mean_difference": -0.0135, "mean_absolute_difference_as_percent_of_the_mean_size": 8.4, "mean_absolute_difference_in_changes_between_members_as_percent_of_their_mean_size": 20.4}, "PBEsol against r²SCAN+rVV10": {"on_each_member's_sign": {"agree": 4, "disagree": 0}, "on_each_pair's_order": {"agree": 5, "disagree": 0, "too_close_to_tell": 1}, "mean_difference": -0.066, "mean_absolute_difference_as_percent_of_the_mean_size": 21.3, "mean_absolute_difference_in_changes_between_members_as_percent_of_their_mean_size": 44.2}, "LDA against r²SCAN+rVV10": {"on_each_member's_sign": {"agree": 4, "disagree": 0}, "on_each_pair's_order": {"agree": 5, "disagree": 0, "too_close_to_tell": 1}, "mean_difference": -0.0895, "mean_absolute_difference_as_percent_of_the_mean_size": 33.0, "mean_absolute_difference_in_changes_between_members_as_percent_of_their_mean_size": 84.3}, "one-shot HSE06 against r²SCAN+rVV10": {"on_each_member's_sign": {"agree": 4, "disagree": 0}, "on_each_pair's_order": {"agree": 5, "disagree": 0, "too_close_to_tell": 1}, "mean_difference": -0.092, "mean_absolute_difference_as_percent_of_the_mean_size": 29.7, "mean_absolute_difference_in_changes_between_members_as_percent_of_their_mean_size": 6.0}}}, {"quantity": "the segregation energy from the second to the top layer, in eV for each atom of the first-named dopant", "methods_and_checks": ["Single points, in VASP unless another code is named, on r²SCAN+rVV10 structures that the learned potential PET-MAD searched, at 0 K with static nuclei. One-shot HSE06 is HSE06's energy and levels on r²SCAN+rVV10's orbitals, without self-consistency. Each member is in the lowest form that was found to keep its phase and its dopants' depth, and their sites in those needn't be alike. r²SCAN+rVV10's segregation energies, against 4 estimated from annealed surfaces (Y in ZrO2 and Al2O3, Ca in MgO and Mg in Al2O3): 143% off on average (our mark is 50%), and 3 are too large in size; 4 of 4 have the right sign. This missed our marks. Their trends across dopants, and the solution energies, are unchecked. A search with twice the effort, from another seed, found a lower form, by over 0.05 eV a cell, in 3 of 35 of the dopants' depths that keep their phase. The largest gain was 1.05 eV a cell, or 70% of their mean solution energy."], "members": [{"member": "monoclinic (P2₁/c), (-111)", "r²SCAN+rVV10": -2.282, "r²SCAN": -2.238, "PBEsol": -2.119, "LDA": -2.187, "one-shot HSE06": -2.271}, {"member": "monoclinic (P2₁/c), (001)", "note": "Its record lists doubts.", "r²SCAN+rVV10": -1.47, "r²SCAN": -1.472, "PBEsol": -1.261, "LDA": -1.23, "one-shot HSE06": -1.448}, {"member": "polar orthorhombic (Pca2₁), (100)", "note": "Its record lists doubts.", "r²SCAN+rVV10": -1.666, "r²SCAN": -1.635, "PBEsol": -1.313, "LDA": -1.272, "one-shot HSE06": -1.542}, {"member": "tetragonal (P4₂/nmc), (101)", "r²SCAN+rVV10": -1.682, "r²SCAN": -1.614, "PBEsol": -1.538, "LDA": -1.62, "one-shot HSE06": -1.574}], "agreement": {"margin": 0.03, "all methods": {"on_each_member's_sign": {"agree": 4, "disagree": 0}, "on_each_pair's_order": {"agree": 5, "disagree": 0, "too_close_to_tell": 1}}, "r²SCAN against r²SCAN+rVV10": {"on_each_member's_sign": {"agree": 4, "disagree": 0}, "on_each_pair's_order": {"agree": 5, "disagree": 0, "too_close_to_tell": 1}, "mean_difference": 0.0352, "mean_absolute_difference_as_percent_of_the_mean_size": 2.0, "mean_absolute_difference_in_changes_between_members_as_percent_of_their_mean_size": 9.1}, "PBEsol against r²SCAN+rVV10": {"on_each_member's_sign": {"agree": 4, "disagree": 0}, "on_each_pair's_order": {"agree": 5, "disagree": 0, "too_close_to_tell": 1}, "mean_difference": 0.217, "mean_absolute_difference_as_percent_of_the_mean_size": 12.2, "mean_absolute_difference_in_changes_between_members_as_percent_of_their_mean_size": 27.4}, "LDA against r²SCAN+rVV10": {"on_each_member's_sign": {"agree": 4, "disagree": 0}, "on_each_pair's_order": {"agree": 5, "disagree": 0, "too_close_to_tell": 1}, "mean_difference": 0.198, "mean_absolute_difference_as_percent_of_the_mean_size": 11.1, "mean_absolute_difference_in_changes_between_members_as_percent_of_their_mean_size": 46.5}, "one-shot HSE06 against r²SCAN+rVV10": {"on_each_member's_sign": {"agree": 4, "disagree": 0}, "on_each_pair's_order": {"agree": 5, "disagree": 0, "too_close_to_tell": 1}, "mean_difference": 0.0662, "mean_absolute_difference_as_percent_of_the_mean_size": 3.7, "mean_absolute_difference_in_changes_between_members_as_percent_of_their_mean_size": 17.3}}}, {"quantity": "the solution energy in the middle, against the dopants' and the host's own compounds and free HF and H2O at 0 K, in eV for each atom of the first-named dopant", "methods_and_checks": ["Single points, in VASP unless another code is named, on r²SCAN+rVV10 structures that the learned potential PET-MAD searched, at 0 K with static nuclei. One-shot HSE06 is HSE06's energy and levels on r²SCAN+rVV10's orbitals, without self-consistency. Each member is in the lowest form that was found to keep its phase and its dopants' depth, and their sites in those needn't be alike. r²SCAN+rVV10's segregation energies, against 4 estimated from annealed surfaces (Y in ZrO2 and Al2O3, Ca in MgO and Mg in Al2O3): 143% off on average (our mark is 50%), and 3 are too large in size; 4 of 4 have the right sign. This missed our marks. Their trends across dopants, and the solution energies, are unchecked. A search with twice the effort, from another seed, found a lower form, by over 0.05 eV a cell, in 3 of 35 of the dopants' depths that keep their phase. The largest gain was 1.05 eV a cell, or 70% of their mean solution energy."], "members": [{"member": "monoclinic (P2₁/c), (-111)", "r²SCAN+rVV10": 0.004, "r²SCAN": 0.05, "PBEsol": 0.039, "LDA": -0.178, "one-shot HSE06": 0.136}, {"member": "monoclinic (P2₁/c), (001)", "note": "Its record lists doubts.", "r²SCAN+rVV10": -0.786, "r²SCAN": -0.689, "PBEsol": -0.635, "LDA": -0.95, "one-shot HSE06": -0.594}, {"member": "polar orthorhombic (Pca2₁), (001), with 2 × (OH⁻ added on the polarisation's positive face and H⁺ added on its negative one)", "note": "Its record lists doubts. With the dopants in the middle, the bonds of a face's layer change by 0.58 Å, though the film passes our mark, so the values that count from it include that rearrangement. Its top is the polarisation's negative face.", "r²SCAN+rVV10": -1.001, "r²SCAN": -0.999, "PBEsol": -1.021, "LDA": -1.28, "one-shot HSE06": -0.937}, {"member": "polar orthorhombic (Pca2₁), (100)", "note": "Its record lists doubts.", "r²SCAN+rVV10": -0.335, "r²SCAN": -0.304, "PBEsol": -0.337, "LDA": -0.603, "one-shot HSE06": -0.287}, {"member": "tetragonal (P4₂/nmc), (101)", "r²SCAN+rVV10": -0.734, "r²SCAN": -0.784, "PBEsol": -0.71, "LDA": -0.78, "one-shot HSE06": -0.757}], "agreement": {"margin": 0.03, "all methods": {"on_each_member's_sign": {"agree": 4, "disagree": 1}, "on_each_pair's_order": {"agree": 9, "disagree": 1}}, "r²SCAN against r²SCAN+rVV10": {"on_each_member's_sign": {"agree": 4, "disagree": 0, "too_close_to_tell": 1}, "on_each_pair's_order": {"agree": 9, "disagree": 1}, "mean_difference": 0.0252, "mean_absolute_difference_as_percent_of_the_mean_size": 7.9, "mean_absolute_difference_in_changes_between_members_as_percent_of_their_mean_size": 13.7}, "PBEsol against r²SCAN+rVV10": {"on_each_member's_sign": {"agree": 4, "disagree": 0, "too_close_to_tell": 1}, "on_each_pair's_order": {"agree": 9, "disagree": 1}, "mean_difference": 0.0376, "mean_absolute_difference_as_percent_of_the_mean_size": 8.1, "mean_absolute_difference_in_changes_between_members_as_percent_of_their_mean_size": 15.4}, "LDA against r²SCAN+rVV10": {"on_each_member's_sign": {"agree": 4, "disagree": 0, "too_close_to_tell": 1}, "on_each_pair's_order": {"agree": 10, "disagree": 0}, "mean_difference": -0.188, "mean_absolute_difference_as_percent_of_the_mean_size": 32.8, "mean_absolute_difference_in_changes_between_members_as_percent_of_their_mean_size": 23.2}, "one-shot HSE06 against r²SCAN+rVV10": {"on_each_member's_sign": {"agree": 4, "disagree": 0, "too_close_to_tell": 1}, "on_each_pair's_order": {"agree": 9, "disagree": 1}, "mean_difference": 0.0826, "mean_absolute_difference_as_percent_of_the_mean_size": 16.0, "mean_absolute_difference_in_changes_between_members_as_percent_of_their_mean_size": 20.9}}}, {"quantity": "the solution energy in the top layer, against the dopants' and the host's own compounds and free HF and H2O at 0 K, in eV for each atom of the first-named dopant", "methods_and_checks": ["Single points, in VASP unless another code is named, on r²SCAN+rVV10 structures that the learned potential PET-MAD searched, at 0 K with static nuclei. One-shot HSE06 is HSE06's energy and levels on r²SCAN+rVV10's orbitals, without self-consistency. Each member is in the lowest form that was found to keep its phase and its dopants' depth, and their sites in those needn't be alike. r²SCAN+rVV10's segregation energies, against 4 estimated from annealed surfaces (Y in ZrO2 and Al2O3, Ca in MgO and Mg in Al2O3): 143% off on average (our mark is 50%), and 3 are too large in size; 4 of 4 have the right sign. This missed our marks. Their trends across dopants, and the solution energies, are unchecked. A search with twice the effort, from another seed, found a lower form, by over 0.05 eV a cell, in 3 of 35 of the dopants' depths that keep their phase. The largest gain was 1.05 eV a cell, or 70% of their mean solution energy."], "members": [{"member": "monoclinic (P2₁/c), (-111)", "r²SCAN+rVV10": -2.371, "r²SCAN": -2.321, "PBEsol": -2.188, "LDA": -2.443, "one-shot HSE06": -2.33}, {"member": "monoclinic (P2₁/c), (001)", "note": "Its record lists doubts.", "r²SCAN+rVV10": -2.627, "r²SCAN": -2.57, "PBEsol": -2.295, "LDA": -2.54, "one-shot HSE06": -2.499}, {"member": "polar orthorhombic (Pca2₁), (001), with 2 × (OH⁻ added on the polarisation's positive face and H⁺ added on its negative one)", "note": "Its record lists doubts. With the dopants in the middle, the bonds of a face's layer change by 0.58 Å, though the film passes our mark, so the values that count from it include that rearrangement. Its top is the polarisation's negative face.", "r²SCAN+rVV10": -2.675, "r²SCAN": -2.593, "PBEsol": -2.472, "LDA": -2.783, "one-shot HSE06": -2.585}, {"member": "polar orthorhombic (Pca2₁), (100)", "note": "Its record lists doubts.", "r²SCAN+rVV10": -2.431, "r²SCAN": -2.358, "PBEsol": -2.235, "LDA": -2.524, "one-shot HSE06": -2.354}, {"member": "tetragonal (P4₂/nmc), (101)", "r²SCAN+rVV10": -2.761, "r²SCAN": -2.728, "PBEsol": -2.655, "LDA": -2.91, "one-shot HSE06": -2.759}], "agreement": {"margin": 0.03, "all methods": {"on_each_member's_sign": {"agree": 5, "disagree": 0}, "on_each_pair's_order": {"agree": 7, "disagree": 0, "too_close_to_tell": 3}}, "r²SCAN against r²SCAN+rVV10": {"on_each_member's_sign": {"agree": 5, "disagree": 0}, "on_each_pair's_order": {"agree": 9, "disagree": 0, "too_close_to_tell": 1}, "mean_difference": 0.059, "mean_absolute_difference_as_percent_of_the_mean_size": 2.3, "mean_absolute_difference_in_changes_between_members_as_percent_of_their_mean_size": 11.8}, "PBEsol against r²SCAN+rVV10": {"on_each_member's_sign": {"agree": 5, "disagree": 0}, "on_each_pair's_order": {"agree": 10, "disagree": 0}, "mean_difference": 0.204, "mean_absolute_difference_as_percent_of_the_mean_size": 7.9, "mean_absolute_difference_in_changes_between_members_as_percent_of_their_mean_size": 46.1}, "LDA against r²SCAN+rVV10": {"on_each_member's_sign": {"agree": 5, "disagree": 0}, "on_each_pair's_order": {"agree": 9, "disagree": 0, "too_close_to_tell": 1}, "mean_difference": -0.067, "mean_absolute_difference_as_percent_of_the_mean_size": 4.0, "mean_absolute_difference_in_changes_between_members_as_percent_of_their_mean_size": 49.6}, "one-shot HSE06 against r²SCAN+rVV10": {"on_each_member's_sign": {"agree": 5, "disagree": 0}, "on_each_pair's_order": {"agree": 9, "disagree": 0, "too_close_to_tell": 1}, "mean_difference": 0.0676, "mean_absolute_difference_as_percent_of_the_mean_size": 2.6, "mean_absolute_difference_in_changes_between_members_as_percent_of_their_mean_size": 29.4}}}, {"quantity": "the change in the top's vacuum level over the bottom's, with the dopants in the top layer, in eV", "methods_and_checks": [{"for": ["monoclinic (P2₁/c), (-111)", "monoclinic (P2₁/c), (001)", "polar orthorhombic (Pca2₁), (100)", "tetragonal (P4₂/nmc), (101)"], "about": "Single points, in VASP unless another code is named, on r²SCAN+rVV10 structures that the learned potential PET-MAD searched, at 0 K with static nuclei. One-shot HSE06 is HSE06's energy and levels on r²SCAN+rVV10's orbitals, without self-consistency. Each member is in the lowest form that was found to keep its phase and its dopants' depth, and their sites in those needn't be alike. It hasn't been checked against measurements. A search with twice the effort, from another seed, found a lower form, by over 0.05 eV a cell, in 3 of 35 of the dopants' depths that keep their phase. The largest gain was 1.05 eV a cell, or 70% of their mean solution energy. A doped film often has several nearly tied forms, and which is lowest can change the vacuum's step by 1 eV, or as much as its whole size."}, {"for": ["polar orthorhombic (Pca2₁), (001), with 2 × (OH⁻ added on the polarisation's positive face and H⁺ added on its negative one)"], "about": "Single points, in VASP unless another code is named, on r²SCAN+rVV10 structures that the learned potential PET-MAD searched, at 0 K with static nuclei. One-shot HSE06 is HSE06's energy and levels on r²SCAN+rVV10's orbitals, without self-consistency. Each member is in the lowest form that was found to keep its phase and its dopants' depth, and their sites in those needn't be alike. It hasn't been checked against measurements. A search with twice the effort, from another seed, found a lower form, by over 0.05 eV a cell, in 3 of 35 of the dopants' depths that keep their phase. The largest gain was 1.05 eV a cell, or 70% of their mean solution energy. With hydrogen on the faces, the levels depend on which of several nearly tied arrangements is lowest. In 33 of our first 94 watered films with several forms, those within 0.1 eV of each other differed by over 0.5 eV in the vacuum's step, and by up to 1.9 eV, or 30% of an ionisation energy. A doped film often has several nearly tied forms, and which is lowest can change the vacuum's step by 1 eV, or as much as its whole size."}], "members": [{"member": "monoclinic (P2₁/c), (-111)", "r²SCAN+rVV10": -0.77, "r²SCAN": -0.77, "PBEsol": -0.74, "LDA": -0.74}, {"member": "monoclinic (P2₁/c), (001)", "note": "Its record lists doubts. "}, {"member": "polar orthorhombic (Pca2₁), (001), with 2 × (OH⁻ added on the polarisation's positive face and H⁺ added on its negative one)", "note": "Its record lists doubts. With the dopants in the middle, the bonds of a face's layer change by 0.58 Å, though the film passes our mark, so the values that count from it include that rearrangement. Its top is the polarisation's negative face.", "r²SCAN+rVV10": 0.11, "r²SCAN": 0.11, "PBEsol": 0.13, "LDA": 0.14}, {"member": "polar orthorhombic (Pca2₁), (100)", "note": "Its record lists doubts.", "r²SCAN+rVV10": -0.79, "r²SCAN": -0.78, "PBEsol": -0.75, "LDA": -0.75}, {"member": "tetragonal (P4₂/nmc), (101)", "r²SCAN+rVV10": -0.42, "r²SCAN": -0.42, "PBEsol": -0.41, "LDA": -0.41}]}]}